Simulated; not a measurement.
{"formula": "Gd4Zn3Si5", "space_group": "Pmm2", "property": "orbital make-up of the electronic states", "method": {"name": "r²SCAN, with Löwdin's projections of the states", "program": "our DFT code", "known_error": "In our tests on 61 crystals, our DFT code and VASP agreed within 0.05 eV on a centre and 1 point on a share nine times in ten, but another choice of orbitals often changes a share by 10 to 60% of itself, and typically moves a centre by 0.1 eV, or by 0.3 for an early metal's d and 0.7 for a metal's p."}, "notes": ["Our DFT code projects the states on free atoms' orbitals, made orthogonal by Löwdin's method, and our own script averages over energy, so counts and shares are approximate.", "A shell's centre is the mean energy of the middle 80% of its filled states, over all its element's atoms, and its marks are the means around their 10% and 90% points. Its count includes its share of the bonds, so a formally empty shell has one too.", "In our tests against measurement (in arXiv:1505.05245 and arXiv:2007.11150), r²SCAN put the d states of Zn and Cd 1.6 to 3.2 eV too high.", "r²SCAN puts Gd's filled 4f states about 3 eV too high, and its empty ones too low.", "Energies are from the Fermi level, and states are counted down to −12 eV, or −17 for Gd 5d, Zn 3d and Si 3p. A shell may have gaps between its marks, so its centre is a mean and needn't be a level. Weight in a distant band can pull a mark far out, and the centre too.", "Densities of states are of both spins, and are converged to about 5%, except beside narrow peaks and in dips. Those at the Fermi level are averaged over about 0.1 eV, so beside a steep edge they take in its tail.", "The rest of the states lies in shells that aren't named, such as most elements' outer s, or in no orbital, as between the atoms. Most metals' empty p shells aren't projected on, so their neighbours' counts and shares take in part of that weight.", "The d shell of Gd is wide enough to take in part of the neighbours' states, so its weight in the filled states and at the Fermi level can be too high.", "These states are calculated without spin–orbit coupling, which would split Gd 4f.", "The remaining notes are on the crystal's structure and ground state.", "r²SCAN can choose the wrong magnetic order in a metal."], "structure": {"cell": {"a": 4.087, "b": 8.186, "c": 7.047}, "sites": [["Gd", "2g", 0, 0.2531, 0], ["Gd", "2h", 0.5, 0.2502, 0.4876], ["Zn", "1a", 0, 0, 0.3274], ["Zn", "1b", 0, 0.5, 0.6628], ["Zn", "1c", 0.5, 0, 0.8267], ["Si", "1a", 0, 0, 0.6614], ["Si", "1b", 0, 0.5, 0.3295], ["Si", "1c", 0.5, 0, 0.1595], ["Si", "1d", 0.5, 0.5, 0.1598], ["Si", "1d", 0.5, 0.5, 0.8258]], "relaxed_in": "r²SCAN", "starting_structure": "a guess, made by putting other elements into another crystal's structure, and relaxing or resizing it with learned potentials"}, "values": {"filled_shells": {"Gd 5d": {"electrons_per_atom": 2.5, "centre_eV": -2.41, "lower_mark_eV": -7.7, "upper_mark_eV": -0.4}, "Gd 4f": {"electrons_per_atom": 7.0, "centre_eV": -5.35, "lower_mark_eV": -5.4, "upper_mark_eV": -5.3}, "Zn 3d": {"electrons_per_atom": 9.9, "centre_eV": -7.88, "lower_mark_eV": -8.4, "upper_mark_eV": -7.5}, "Si 3p": {"electrons_per_atom": 3.2, "centre_eV": -3.26, "lower_mark_eV": -7.0, "upper_mark_eV": -1.3}}, "states_at_the_fermi_level_per_eV_per_atom": 0.27, "mean_states_per_eV_per_atom_in_ranges_from_the_fermi_level": {"−1.5 to 0 eV": 0.39, "−0.3 to 0 eV": 0.3, "0 to 0.3 eV": 0.3, "0 to 1.5 eV": 0.48}, "shares_at_the_fermi_level_percent": {"Gd 5d": 67, "Si 3p": 15, "Gd 4f": 3, "Zn 3d": 1, "the rest": 14}, "states_at_the_fermi_level_per_eV_per_atom_of_its_element": {"Gd 5d": 0.55, "Gd 4f": 0.027, "Zn 3d": 0.009, "Si 3p": 0.096}}, "ground_state": {"method": "r²SCAN", "program": "our DFT code", "energy_above_hull_meV_per_atom": 0, "magnetic_order": "antiferromagnetic"}, "notes_on_the_results": {"notes": ["Within 1.5 eV of the Fermi level the density of states, per eV and atom and averaged over about 0.1 eV, is highest (1.63) at the upper end of that range. Within 1.5 eV of the Fermi level it is lowest (0.18) at +0.65 eV."]}, "run_times": {"this_property": ["Our DFT code, r²SCAN single point with density of states (24 atoms, 5×5×5 k-mesh, 800-point k-mesh for the density of states, spin-polarised): 19 min on 16 vCPUs (Intel Xeon)."]}}